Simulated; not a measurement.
{"formula": "CdIn4Sb4Se", "space_group": "R3m", "property": "shifts of the vibrations at Γ with pressure", "method": {"name": "harmonic modes at Γ, from force constants by displacements in r²SCAN+rVV10, in cells with 1% less and more volume, with the shape and atoms relaxed", "program": "The DFT code, with our own scripts for the modes and their slopes", "known_error": "In our tests on 14 insulators without moments, half of 62 measured slopes, all under 10 cm⁻¹ per GPa, were met within 0.4, and nine in ten within 1.1."}, "notes": ["A Grüneisen parameter is −d ln ν/d ln V, and a slope is that times the frequency over the bulk modulus, both at zero pressure and 0 K.", "Under 50 cm⁻¹ neither a Grüneisen parameter nor a slope counts as a value, since a small error in the forces can change them much.", "In our tests, two codes' Grüneisen parameters differed by up to 0.15 for lines above 170 cm⁻¹, and mostly by up to 0.4 for those from 90 to 150, and none under 90 was compared. For a line near 90 cm⁻¹ that pressure softens fast, they were −5.9 and −4.4.", "Polar modes are taken at their transverse frequencies.", "In our tests on 20 non-magnetic metals in r²SCAN, 1.5 times the k-points along each axis changed the highest line's Grüneisen parameter by 3% or less in 18, and by 10 and 14% in the other two.", "The k-points can move a metal's low modes far: in our tests a denser mesh raised one by half in one metal, and made a large imaginary one real in another.", "The values leave out spin–orbit coupling."], "caution": "The crystal's structure or ground state is in some doubt; see the notes after the results.", "structure": {"cell": {"a": 4.57, "c": 55.59}, "sites": [["Cd", "3a", 0, 0, 0], ["In", "3a", 0, 0, 0.1983], ["In", "3a", 0, 0, 0.3957], ["In", "3a", 0, 0, 0.5997], ["In", "3a", 0, 0, 0.7968], ["Sb", "3a", 0, 0, 0.1473], ["Sb", "3a", 0, 0, 0.5487], ["Sb", "3a", 0, 0, 0.7458], ["Sb", "3a", 0, 0, 0.9501], ["Se", "3a", 0, 0, 0.3484]], "relaxed_in": "r²SCAN+rVV10", "starting_structure": "a calculated one, made by putting other elements into a structure from the Materials Project or the Crystallography Open Database and relaxing it with the learned potential PET-OMat"}, "values": {"highest_mode_slope_cm-1_per_GPa": 5.4, "highest_mode_gruneisen_parameter": 1.21, "least_gruneisen_parameter_of_modes_from_50_cm-1": 0.8, "modes": [{"frequency_cm-1": 24, "symmetry": "E", "allowed_in": "Raman and infrared", "gruneisen_parameter": null, "slope_cm-1_per_GPa": null, "kinetic_energy_and_motion": "In 46%, Sb 46%"}, {"frequency_cm-1": 26, "symmetry": "E", "allowed_in": "Raman and infrared", "gruneisen_parameter": null, "slope_cm-1_per_GPa": null, "kinetic_energy_and_motion": "Sb 36%, In 36%, Cd 18%"}, {"frequency_cm-1": 31, "symmetry": "E", "allowed_in": "Raman and infrared", "gruneisen_parameter": null, "slope_cm-1_per_GPa": null, "kinetic_energy_and_motion": "In 43%, Sb 41%"}, {"frequency_cm-1": 32, "symmetry": "E", "allowed_in": "Raman and infrared", "gruneisen_parameter": null, "slope_cm-1_per_GPa": null, "kinetic_energy_and_motion": "In 35%, Sb 33%, Cd 22%"}, {"frequency_cm-1": 64, "symmetry": "A1", "allowed_in": "Raman and infrared", "gruneisen_parameter": 1.0, "slope_cm-1_per_GPa": 1.4, "kinetic_energy_and_motion": "Sb 47%, In 42%"}, {"frequency_cm-1": 69, "symmetry": "A1", "allowed_in": "Raman and infrared", "gruneisen_parameter": 1.2, "slope_cm-1_per_GPa": 1.8, "kinetic_energy_and_motion": "In 37%, Sb 33%, Cd 17%"}, {"frequency_cm-1": 113, "symmetry": "A1", "allowed_in": "Raman and infrared", "gruneisen_parameter": 0.8, "slope_cm-1_per_GPa": 1.9, "kinetic_energy_and_motion": "In 37%, Sb 31%, Cd 22%"}, {"frequency_cm-1": 122, "symmetry": "A1", "allowed_in": "Raman and infrared", "gruneisen_parameter": 0.8, "slope_cm-1_per_GPa": 2.1, "kinetic_energy_and_motion": "In 56%, Sb 32%"}, {"frequency_cm-1": 131, "symmetry": "E", "allowed_in": "Raman and infrared", "gruneisen_parameter": 2.6, "slope_cm-1_per_GPa": 7.4, "kinetic_energy_and_motion": "Se 66%, Cd 33%; stretches Cd–Se"}, {"frequency_cm-1": 161, "symmetry": "A1", "allowed_in": "Raman and infrared", "gruneisen_parameter": 1.5, "slope_cm-1_per_GPa": 5.2, "kinetic_energy_and_motion": "Sb 59%, In 20%, Cd 19%"}, {"frequency_cm-1": 170, "symmetry": "A1", "allowed_in": "Raman and infrared", "gruneisen_parameter": 1.34, "slope_cm-1_per_GPa": 4.9, "kinetic_energy_and_motion": "Sb 55%, In 33%"}, {"frequency_cm-1": 177, "symmetry": "A1", "allowed_in": "Raman and infrared", "gruneisen_parameter": 1.3, "slope_cm-1_per_GPa": 5.0, "kinetic_energy_and_motion": "In 50%, Sb 46%"}, {"frequency_cm-1": 180, "symmetry": "E", "allowed_in": "Raman and infrared", "gruneisen_parameter": 1.45, "slope_cm-1_per_GPa": 5.6, "kinetic_energy_and_motion": "In 50%, Sb 50%"}, {"frequency_cm-1": 180, "symmetry": "E", "allowed_in": "Raman and infrared", "gruneisen_parameter": 1.45, "slope_cm-1_per_GPa": 5.7, "kinetic_energy_and_motion": "Sb 51%, In 49%"}, {"frequency_cm-1": 181, "symmetry": "E", "allowed_in": "Raman and infrared", "gruneisen_parameter": 1.39, "slope_cm-1_per_GPa": 5.4, "kinetic_energy_and_motion": "In 50%, Sb 50%"}, {"frequency_cm-1": 181, "symmetry": "A1", "allowed_in": "Raman and infrared", "gruneisen_parameter": 1.2, "slope_cm-1_per_GPa": 4.7, "kinetic_energy_and_motion": "Sb 50%, In 43%"}, {"frequency_cm-1": 184, "symmetry": "E", "allowed_in": "Raman and infrared", "gruneisen_parameter": 1.33, "slope_cm-1_per_GPa": 5.3, "kinetic_energy_and_motion": "In 50%, Sb 50%"}, {"frequency_cm-1": 205, "symmetry": "A1", "allowed_in": "Raman and infrared", "gruneisen_parameter": 1.21, "slope_cm-1_per_GPa": 5.4, "kinetic_energy_and_motion": "Se 54%, In 42%; stretches In–Se"}], "bulk_modulus_GPa": 46, "percent_change_of_axes_for_1_percent_of_volume": {"a": 0.33, "c": 0.34}}, "ground_state": {"method": "r²SCAN+rVV10", "program": "dft", "energy_above_hull_meV_per_atom": 18, "magnetic_order": "none"}, "notes_on_the_results": {"notes": ["A separate calculation of its harmonic spectrum, by frozen waves, found no imaginary mode at its own wavevectors.", "The remaining notes are on the crystal's structure and ground state.", "In r²SCAN+rVV10, a gap as narrow as this crystal's is often half the real one, or less."]}, "run_times": {"this_property": ["r²SCAN+rVV10 relaxation in a fixed cell, 5 runs (10 atoms, 289 k-points): from 15 s (2 steps) to 23 s (4 steps) on 16 vCPUs (AMD EPYC), summing to 95 s.", "r²SCAN+rVV10 finite-difference Γ-point phonons with their ground state, 3 runs (10 atoms, 289 k-points): 10 to 14 min each on 16 vCPUs (AMD EPYC), summing to 36 min.", "Together these used 9.9 vCPU-hours."]}}